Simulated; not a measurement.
{"formula": "ZnSe", "space_group": "F-43m", "property": "the elastic constants, and the bulk, shear and Young's moduli", "method": {"name": "small strains, starting from the crystal as relaxed in LDA", "program": "our DFT code", "run_in": "LDA", "as_run": ["Our DFT code strained the relaxed crystal, in LDA."], "in_general": "The cell is strained slightly along each independent direction, its atoms are relaxed, and the elastic constants are read from the stresses, in the ground state's own method and magnetic order. The moduli are Hill's means for a dense polycrystal at 0 K. They say how a perfect crystal gives at first, and nothing of when it yields or breaks. Our DFT code, VASP or ABINIT gives the forces and stresses, and our own scripts fit the constants to them. Outside our DFT code they also relax the atoms, and they correct VASP's stress for its cutoff."}, "notes": ["Our DFT code strained the relaxed crystal, in LDA."], "structure": {"cell": {"a": 5.568}, "sites": [["Zn", "4a", 0, 0, 0], ["Se", "4c", 0.25, 0.25, 0.25]], "relaxed_in": "LDA", "starting_structure": "a measured one from the Crystallography Open Database"}, "values": {"bulk_modulus_in_GPa": 71, "shear_modulus_in_GPa": 31, "Young's_modulus_in_GPa": 82}, "notes_on_the_results": {"notes": ["Elastic constants in GPa (atoms relaxed under strains of about 1%): C₁₁ = 97.2, C₁₂ = 58.6, C₄₄ = 42.9.", "A polycrystal, by Hill's mean: bulk modulus 71.5 GPa, shear modulus 31.1 GPa, Young's modulus 81.6 GPa, Poisson's ratio 0.31."]}, "run_times": {"this_calculation": ["Our DFT code, LDA relaxation in a fixed cell for the elastic constants, 2 runs (2 atoms, 432 k-points, 3 steps): 4 s each on 4 vCPUs (Intel Xeon)."]}}